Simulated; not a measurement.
{"formula": "Co(C10H10N4)(C10H2O8)(C10H8N4)·2H2O", "space_group": "P-1", "property": "a calculation that gave no result", "of": {"calculation": "magnetocrystalline anisotropy", "settings": {"functional": "r2SCAN", "self-consistent": false}}, "method": {"name": "magnetocrystalline anisotropy, for the crystal as relaxed in r²SCAN+rVV10", "program": "dft"}, "notes": ["The remaining notes are on the crystal's structure and ground state.", "r²SCAN+rVV10 can choose the wrong magnetic order, or give one to a crystal that really has none."], "caution": "The crystal's structure or ground state is in some doubt; see the notes after the results.", "structure": {"cell": {"a": 8.642, "b": 9.522, "c": 9.723, "alpha": 95.85, "beta": 114.15, "gamma": 106.35}, "sites": [["Co", "1a", 0, 0, 0], ["C", "2i", 0.0013, 0.2828, 0.1453], ["C", "2i", 0.009, 0.3891, 0.2578], ["C", "2i", 0.036, 0.3572, 0.4008], ["C", "2i", 0.0468, 0.1203, 0.3062], ["C", "2i", 0.0623, 0.2227, 0.4272], ["C", "2i", 0.1639, 0.2546, 0.9073], ["C", "2i", 0.3402, 0.8665, 0.4962], ["C", "2i", 0.337, 0.3799, 0.948], ["C", "2i", 0.3544, 0.5249, 0.0103], ["C", "2i", 0.3792, 0.7542, 0.4337], ["C", "2i", 0.4072, 0.7873, 0.7284], ["C", "2i", 0.4357, 0.6532, 0.5221], ["C", "2i", 0.4473, 0.6719, 0.6731], ["C", "2i", 0.4652, 0.2011, 0.8616], ["C", "2i", 0.4833, 0.3545, 0.9368], ["O", "2i", 0.0167, 0.2641, 0.8171], ["O", "2i", 0.1824, 0.1521, 0.9815], ["O", "2i", 0.1968, 0.9607, 0.1538], ["O", "2i", 0.3128, 0.1226, 0.7495], ["O", "2i", 0.3959, 0.8348, 0.0847], ["N", "2i", 0.0164, 0.1488, 0.1666], ["N", "2i", 0.0399, 0.4547, 0.5228], ["N", "2i", 0.3549, 0.882, 0.6406], ["N", "2i", 0.4737, 0.5441, 0.4547], ["H", "2i", 0.0053, 0.5046, 0.7637], ["H", "2i", 0.0216, 0.6966, 0.9673], ["H", "2i", 0.0559, 0.0113, 0.3195], ["H", "2i", 0.091, 0.1972, 0.5393], ["H", "2i", 0.1313, 0.8671, 0.1773], ["H", "2i", 0.2826, 0.9331, 0.1219], ["H", "2i", 0.2429, 0.545, 0.0227], ["H", "2i", 0.2999, 0.9495, 0.4363], ["H", "2i", 0.332, -0.0245, 0.6876], ["H", "2i", 0.3676, 0.7421, 0.3176], ["H", "2i", 0.414, 0.8098, 0.8427], ["H", "2i", 0.5123, 0.4048, 0.2574]], "relaxed_in": "r²SCAN+rVV10", "starting_structure": "a measured one from the Crystallography Open Database"}, "ground_state": {"method": "r²SCAN+rVV10", "program": "dft", "energy_above_hull_meV_per_atom": 250, "magnetic_order": "ferromagnetic", "kind_of_order_is_decided_in_this_method": false}, "notes_on_the_results": {"notes": ["The anisotropy is not settled, since second variation couldn't be solved, and self-consistent runs alone aren't made for an order of so low a symmetry. The finest k-mesh has 36 points, with a smearing of 0.05 eV.", "The remaining notes are on the crystal's structure and ground state.", "Its volume ends 10% smaller than in the measured structure from which it began. The calculation leaves out thermal and zero-point expansion.", "An atom of Co has a shortest bond of 1.90 Å, against 2.07 in the starting structure. So it may have ended in a lower spin state than the real crystal's, and then the structure, moments and gap aren't the real one's.", "In r²SCAN+rVV10, a gap as narrow as this crystal's is often half the real one, or less."]}, "run_times": {"this_calculation": ["r²SCAN single point with force-theorem magnetic anisotropy, stopped by an error (73 atoms, 36 k-points, spin-polarised): 4.0 min on 16 vCPUs (AMD EPYC).", "r²SCAN single point (73 atoms, 36 k-points, spin-polarised): 32 s on 16 vCPUs (AMD EPYC).", "pymatgen, Ewald sums of magnetic dipoles: 1 s on 4 vCPUs (AMD EPYC).", "Together these used 72 vCPU-minutes."]}}